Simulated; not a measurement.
{"material": "amorphous Al₀.₉Sr₀.₁O₁.₄₅ on GaN", "family": "amorphous insulators on GaN and silicon carbide", "design": {"channel": "GaN", "host": "Al", "guest": "Sr", "share": 0.1, "nitrogen": 0}, "what": "one periodic stack of amorphous Al₀.₉Sr₀.₁O₁.₄₅ and GaN(0001), with two interfaces", "formula": "Al46Ga120Sr5H18N120O83", "method": "Quenched from the melt with the learned potential PET-MAD, and partly relaxed in r²SCAN with the channel's inner planes held. The barriers use this stack's line-up, HSE06 edges for the channel, and dielectric-dependent PBE0 edges for the vibrating glass. The channel is two mirrored halves, whose backs are capped with hydrogen and face each other across a gap.", "check_against_measurements": {"summary": "Barriers for holes were compared with 18 photoemission values from three groups, mostly of simple oxides on GaN. A change of insulator within one group's values was 0.63 eV off, against 1.03 eV for predicting no change, but among the metal oxides alone it was hardly better than predicting no change. Barriers for electrons failed the same check (1.6 eV off, no better than no change), and oxynitrides, the interface's own dipole and the other properties are unchecked.", "properties": {"barrier for holes": {"bar": "missed, with an error in a change of 0.63 eV, where 0.5 was allowed and predicting no change gives 1.03", "least_change_taken_as_resolved": "0.65 eV"}}, "failed": {"barrier for electrons": "an error in a change of 1.63 eV, against a bar of 0.50 and 1.60 for predicting no change"}}, "known_limit": "Against 12 measured cases on GaN and SiC, ten of this method's conduction edges were within about 0.8 eV, as often high as low. MgO's was about 3 eV too low, and that of an oxide of Al and Ti 1.5 eV too high. So a change in the barrier for electrons between insulators was no better than predicting none.", "caveats": ["By our own rule, a cell is partly crystallised if its cations' strongest Bragg peak is over half a perfect crystal's. Glassy ones have 0.15 to 0.4 of it, and some lie between.", "The hybrid's gaps of these glasses can miss those of real films by about 2 eV either way. Silica's is 9.9 eV against a measured 8.9 (Afanas'ev and Stesmans, 2000), and MgO's barriers on GaN are 2.3 eV for holes and 0.1 for electrons, against a measured 1.2 and 2.8 (Supardan and colleagues, 2019)."], "against_photoemission": "This very pair wasn't compared. In the check's Al₂O₃ on GaN, the insulator's conduction edge over the channel's valence edge is 0.13 eV above the median of 3 series of measurements (whose values span 0.8 eV), and the barrier for holes is within 0.1 eV of the median of 2 series of measurements (whose values span 0.8 eV). This design may miss by another amount.", "quench_ps": 13.8, "partly_crystallised": false, "strongest_bragg_peak_of_the_cations": 0.311, "barriers_ev": {"electrons": 2.543, "holes": 1.461}, "r2scan_gap_at_one_k_point_ev": 1.691, "largest_force_left_ev_angstrom": 0.091, "structure_from_learned_potential": {"lattice_angstrom": [[9.567, 5.524, 0.0], [-9.567, 5.524, 0.0], [0.0, 0.0, 46.754]], "sites_fractional": [["Ga", 0.0057, 0.4959, 0.6005], ["Ga", 0.1675, 0.8322, 0.5996], ["Ga", 0.0034, 0.9956, 0.6004], ["Ga", 0.1631, 0.3268, 0.6008], ["Ga", 0.3286, 0.6668, 0.5997], ["Ga", 0.3358, 0.1687, 0.5988], ["Ga", 0.4975, 0.4999, 0.5976], ["Ga", 0.6637, 0.8289, 0.5999], ["Ga", 0.5074, 0.0062, 0.6004], ["Ga", 0.6702, 0.3339, 0.6005], ["Ga", 0.832, 0.6703, 0.599], ["Ga", 0.8337, 0.1628, 0.5987], ["N", 0.1641, 0.6647, 0.5855], ["N", 0.3371, 0.0009, 0.5876], ["N", 0.1674, 0.1645, 0.5858], ["N", 0.3278, 0.4979, 0.5874], ["N", 0.4992, 0.8347, 0.5865], ["N", 0.5036, 0.3341, 0.5858], ["N", 0.664, 0.6652, 0.5849], ["N", 0.8338, 0.9942, 0.5875], ["N", 0.6697, 0.1693, 0.5859], ["N", 0.8378, 0.5018, 0.5885], ["N", 0.0015, 0.8313, 0.5853], ["N", 0.0, 0.3291, 0.5856], ["Ga", 0.166, 0.6663, 0.5443], ["Ga", 0.3339, 0.9999, 0.5449], ["Ga", 0.1664, 0.1664, 0.5444], ["Ga", 0.3318, 0.4995, 0.5448], ["Ga", 0.4999, 0.8336, 0.5447], ["Ga", 0.5008, 0.3332, 0.5442], ["Ga", 0.6666, 0.6669, 0.5438], ["Ga", 0.8337, 0.9988, 0.5449], ["Ga", 0.6668, 0.167, 0.5443], ["Ga", 0.8343, 0.5003, 0.5453], ["Ga", 0.0004, 0.8334, 0.5442], ["Ga", 0.0004, 0.3331, 0.5443], ["N", 0.0, 0.5, 0.5309], ["N", 0.1667, 0.8333, 0.5309], ["N", 0.0, 0.0, 0.5309], ["N", 0.1667, 0.3333, 0.5309], ["N", 0.3333, 0.6667, 0.5309], ["N", 0.3333, 0.1667, 0.5309], ["N", 0.5, 0.5, 0.5309], ["N", 0.6667, 0.8333, 0.5309], ["N", 0.5, 0.0, 0.5309], ["N", 0.6667, 0.3333, 0.5309], ["N", 0.8333, 0.6667, 0.5309], ["N", 0.8333, 0.1667, 0.5309], ["Ga", 0.0, 0.5, 0.489], ["Ga", 0.1667, 0.8333, 0.489], ["Ga", 0.0, 0.0, 0.489], ["Ga", 0.1667, 0.3333, 0.489], ["Ga", 0.3333, 0.6667, 0.489], ["Ga", 0.3333, 0.1667, 0.489], ["Ga", 0.5, 0.5, 0.489], ["Ga", 0.6667, 0.8333, 0.489], ["Ga", 0.5, 0.0, 0.489], ["Ga", 0.6667, 0.3333, 0.489], ["Ga", 0.8333, 0.6667, 0.489], ["Ga", 0.8333, 0.1667, 0.489], ["N", 0.1667, 0.6667, 0.4753], ["N", 0.3333, 1.0, 0.4753], ["N", 0.1667, 0.1667, 0.4753], ["N", 0.3333, 0.5, 0.4753], ["N", 0.5, 0.8333, 0.4753], ["N", 0.5, 0.3333, 0.4753], ["N", 0.6667, 0.6667, 0.4753], ["N", 0.8333, 1.0, 0.4753], ["N", 0.6667, 0.1667, 0.4753], ["N", 0.8333, 0.5, 0.4753], ["N", 0.0, 0.8333, 0.4753], ["N", 1.0, 0.3333, 0.4753], ["Ga", 0.1667, 0.6667, 0.4335], ["Ga", 0.3333, 1.0, 0.4335], ["Ga", 0.1667, 0.1667, 0.4335], ["Ga", 0.3333, 0.5, 0.4335], ["Ga", 0.5, 0.8333, 0.4335], ["Ga", 0.5, 0.3333, 0.4335], ["Ga", 0.6667, 0.6667, 0.4335], ["Ga", 0.8333, 1.0, 0.4335], ["Ga", 0.6667, 0.1667, 0.4335], ["Ga", 0.8333, 0.5, 0.4335], ["Ga", 0.0, 0.8333, 0.4335], ["Ga", 1.0, 0.3333, 0.4335], ["N", 0.0, 0.5, 0.4198], ["N", 0.1667, 0.8333, 0.4198], ["N", 0.0, 0.0, 0.4198], ["N", 0.1667, 0.3333, 0.4198], ["N", 0.3333, 0.6667, 0.4198], ["N", 0.3333, 0.1667, 0.4198], ["N", 0.5, 0.5, 0.4198], ["N", 0.6667, 0.8333, 0.4198], ["N", 0.5, 0.0, 0.4198], ["N", 0.6667, 0.3333, 0.4198], ["N", 0.8333, 0.6667, 0.4198], ["N", 0.8333, 0.1667, 0.4198], ["Ga", 0.0, 0.5, 0.3779], ["Ga", 0.1667, 0.8333, 0.3779], ["Ga", 0.0, 0.0, 0.3779], ["Ga", 0.1667, 0.3333, 0.3779], ["Ga", 0.3333, 0.6667, 0.3779], ["Ga", 0.3333, 0.1667, 0.3779], ["Ga", 0.5, 0.5, 0.3779], ["Ga", 0.6667, 0.8333, 0.3779], ["Ga", 0.5, 0.0, 0.3779], ["Ga", 0.6667, 0.3333, 0.3779], ["Ga", 0.8333, 0.6667, 0.3779], ["Ga", 0.8333, 0.1667, 0.3779], ["N", 0.1667, 0.6667, 0.3642], ["N", 0.3333, 1.0, 0.3642], ["N", 0.1667, 0.1667, 0.3642], ["N", 0.3333, 0.5, 0.3642], ["N", 0.5, 0.8333, 0.3642], ["N", 0.5, 0.3333, 0.3642], ["N", 0.6667, 0.6667, 0.3642], ["N", 0.8333, 1.0, 0.3642], ["N", 0.6667, 0.1667, 0.3642], ["N", 0.8333, 0.5, 0.3642], ["N", 0.0, 0.8333, 0.3642], ["N", 1.0, 0.3333, 0.3642], ["H", 0.3333, 1.0, 0.3424], ["H", 0.1667, 0.1667, 0.3424], ["H", 0.3333, 0.5, 0.3424], ["H", 0.5, 0.8333, 0.3424], ["H", 0.6667, 0.6667, 0.3424], ["H", 0.6667, 0.1667, 0.3424], ["H", 0.8333, 0.5, 0.3424], ["H", 0.0, 0.8333, 0.3424], ["H", 1.0, 0.3333, 0.3424], ["Ga", 0.0084, 0.5059, 0.0015], ["Ga", 0.1667, 0.8355, 0.0014], ["Ga", 0.9998, 0.0001, 0.0008], ["Ga", 0.1722, 0.3376, 0.0017], ["Ga", 0.3386, 0.6735, 0.0003], ["Ga", 0.3403, 0.1706, 0.9987], ["Ga", 0.5013, 0.5014, 0.9998], ["Ga", 0.6704, 0.8411, 0.0006], ["Ga", 0.5027, 0.0085, 0.9971], ["Ga", 0.6679, 0.3382, 0.0006], ["Ga", 0.8343, 0.6642, 0.0002], ["Ga", 0.8382, 0.1723, 0.0009], ["N", 0.1719, 0.6725, 0.0147], ["N", 0.3358, 0.003, 0.0125], ["N", 0.1698, 0.1663, 0.0129], ["N", 0.3352, 0.507, 0.0145], ["N", 0.5038, 0.842, 0.0133], ["N", 0.4993, 0.3347, 0.015], ["N", 0.6695, 0.6714, 0.0126], ["N", 0.8372, 0.0053, 0.0145], ["N", 0.6691, 0.1689, 0.0128], ["N", 0.84, 0.5024, 0.0144], ["N", 0.9994, 0.8342, 0.0143], ["N", 0.0041, 0.3371, 0.0144], ["Ga", 0.1677, 0.6672, 0.056], ["Ga", 0.3345, 0.001, 0.055], ["Ga", 0.1677, 0.1664, 0.0553], ["Ga", 0.334, 0.5014, 0.0557], ["Ga", 0.5004, 0.835, 0.0552], ["Ga", 0.4995, 0.3333, 0.0558], ["Ga", 0.6668, 0.667, 0.055], ["Ga", 0.8339, 0.0006, 0.0559], ["Ga", 0.6664, 0.1665, 0.055], ["Ga", 0.8341, 0.5001, 0.0558], ["Ga", 0.9997, 0.8331, 0.0558], ["Ga", 0.0005, 0.3338, 0.056], ["N", 0.0, 0.5, 0.0692], ["N", 0.1667, 0.8333, 0.0692], ["N", 0.0, 0.0, 0.0692], ["N", 0.1667, 0.3333, 0.0692], ["N", 0.3333, 0.6667, 0.0692], ["N", 0.3333, 0.1667, 0.0692], ["N", 0.5, 0.5, 0.0692], ["N", 0.6667, 0.8333, 0.0692], ["N", 0.5, 0.0, 0.0692], ["N", 0.6667, 0.3333, 0.0692], ["N", 0.8333, 0.6667, 0.0692], ["N", 0.8333, 0.1667, 0.0692], ["Ga", 0.0, 0.5, 0.1111], ["Ga", 0.1667, 0.8333, 0.1111], ["Ga", 0.0, 0.0, 0.1111], ["Ga", 0.1667, 0.3333, 0.1111], ["Ga", 0.3333, 0.6667, 0.1111], ["Ga", 0.3333, 0.1667, 0.1111], ["Ga", 0.5, 0.5, 0.1111], ["Ga", 0.6667, 0.8333, 0.1111], ["Ga", 0.5, 0.0, 0.1111], ["Ga", 0.6667, 0.3333, 0.1111], ["Ga", 0.8333, 0.6667, 0.1111], ["Ga", 0.8333, 0.1667, 0.1111], ["N", 0.1667, 0.6667, 0.1248], ["N", 0.3333, 1.0, 0.1248], ["N", 0.1667, 0.1667, 0.1248], ["N", 0.3333, 0.5, 0.1248], ["N", 0.5, 0.8333, 0.1248], ["N", 0.5, 0.3333, 0.1248], ["N", 0.6667, 0.6667, 0.1248], ["N", 0.8333, 1.0, 0.1248], ["N", 0.6667, 0.1667, 0.1248], ["N", 0.8333, 0.5, 0.1248], ["N", 0.0, 0.8333, 0.1248], ["N", 1.0, 0.3333, 0.1248], ["Ga", 0.1667, 0.6667, 0.1666], ["Ga", 0.3333, 1.0, 0.1666], ["Ga", 0.1667, 0.1667, 0.1666], ["Ga", 0.3333, 0.5, 0.1666], ["Ga", 0.5, 0.8333, 0.1666], ["Ga", 0.5, 0.3333, 0.1666], ["Ga", 0.6667, 0.6667, 0.1666], ["Ga", 0.8333, 1.0, 0.1666], ["Ga", 0.6667, 0.1667, 0.1666], ["Ga", 0.8333, 0.5, 0.1666], ["Ga", 0.0, 0.8333, 0.1666], ["Ga", 1.0, 0.3333, 0.1666], ["N", 0.0, 0.5, 0.1803], ["N", 0.1667, 0.8333, 0.1803], ["N", 0.0, 0.0, 0.1803], ["N", 0.1667, 0.3333, 0.1803], ["N", 0.3333, 0.6667, 0.1803], ["N", 0.3333, 0.1667, 0.1803], ["N", 0.5, 0.5, 0.1803], ["N", 0.6667, 0.8333, 0.1803], ["N", 0.5, 0.0, 0.1803], ["N", 0.6667, 0.3333, 0.1803], ["N", 0.8333, 0.6667, 0.1803], ["N", 0.8333, 0.1667, 0.1803], ["Ga", 0.0, 0.5, 0.2222], ["Ga", 0.1667, 0.8333, 0.2222], ["Ga", 0.0, 0.0, 0.2222], ["Ga", 0.1667, 0.3333, 0.2222], ["Ga", 0.3333, 0.6667, 0.2222], ["Ga", 0.3333, 0.1667, 0.2222], ["Ga", 0.5, 0.5, 0.2222], ["Ga", 0.6667, 0.8333, 0.2222], ["Ga", 0.5, 0.0, 0.2222], ["Ga", 0.6667, 0.3333, 0.2222], ["Ga", 0.8333, 0.6667, 0.2222], ["Ga", 0.8333, 0.1667, 0.2222], ["N", 0.1667, 0.6667, 0.2359], ["N", 0.3333, 1.0, 0.2359], ["N", 0.1667, 0.1667, 0.2359], ["N", 0.3333, 0.5, 0.2359], ["N", 0.5, 0.8333, 0.2359], ["N", 0.5, 0.3333, 0.2359], ["N", 0.6667, 0.6667, 0.2359], ["N", 0.8333, 1.0, 0.2359], ["N", 0.6667, 0.1667, 0.2359], ["N", 0.8333, 0.5, 0.2359], ["N", 0.0, 0.8333, 0.2359], ["N", 1.0, 0.3333, 0.2359], ["H", 0.3333, 1.0, 0.2577], ["H", 0.1667, 0.1667, 0.2577], ["H", 0.3333, 0.5, 0.2577], ["H", 0.5, 0.8333, 0.2577], ["H", 0.6667, 0.6667, 0.2577], ["H", 0.6667, 0.1667, 0.2577], ["H", 0.8333, 0.5, 0.2577], ["H", 0.0, 0.8333, 0.2577], ["H", 1.0, 0.3333, 0.2577], ["O", 0.9519, 0.6113, 0.6588], ["Al", 0.9319, 0.9059, 0.8128], ["Al", 0.3312, 0.8384, 0.7078], ["O", 0.1205, 0.9096, 0.7471], ["O", 0.7877, 0.8352, 0.8352], ["O", 0.4002, 0.392, 0.7731], ["O", 0.6082, 0.6908, 0.6908], ["O", 0.6561, 0.3562, 0.9636], ["O", 0.1295, 0.2745, 0.6399], ["O", 0.5363, 0.8313, 0.9108], ["O", 0.4744, 0.8447, 0.6881], ["O", 0.5534, 0.2531, 0.9065], ["O", 0.2782, 0.5818, 0.7611], ["Sr", 0.9431, 0.1891, 0.7816], ["O", 0.5096, 0.5059, 0.8724], ["O", 0.1825, 0.138, 0.6925], ["Al", 0.8215, 0.8817, 0.748], ["O", 0.1787, 0.707, 0.9104], ["O", 0.848, 0.413, 0.9223], ["Al", 0.5506, 0.9111, 0.762], ["Al", 0.8416, 0.0164, 0.9461], ["O", 0.9946, 0.8419, 0.6899], ["O", 0.8341, 0.7292, 0.749], ["Al", 0.151, 0.8439, 0.8961], ["O", 0.4636, 0.485, 0.9626], ["Al", 0.8521, 0.3745, 0.842], ["Al", 0.1391, 0.6571, 0.6561], ["O", 0.5994, 0.1707, 0.6972], ["O", 0.8848, 0.1844, 0.9615], ["O", 0.4578, 0.3127, 0.6881], ["O", 0.6119, 0.7903, 0.6391], ["Al", 0.1884, 0.2844, 0.7098], ["O", 0.298, 0.9789, 0.6998], ["Al", 0.1752, 0.1487, 0.6537], ["O", 0.082, 0.0678, 0.8159], ["O", 0.0014, 0.7894, 0.8042], ["Al", 0.9955, 0.7636, 0.766], ["Al", 0.7411, 0.2887, 0.7201], ["O", 0.3262, 0.3336, 0.8334], ["O", 0.8217, 0.7318, 0.636], ["Al", 0.6568, 0.6612, 0.6548], ["O", 0.4079, 0.1835, 0.7401], ["O", 0.1587, 0.8196, 0.8586], ["O", 0.8447, 0.2578, 0.8724], ["Al", 0.2117, 0.3534, 0.8922], ["O", 0.9554, 0.9553, 0.9613], ["Al", 0.8041, 0.467, 0.6721], ["O", 0.0676, 0.482, 0.6381], ["Al", 0.3313, 0.6864, 0.7918], ["O", 0.6084, 0.4944, 0.7357], ["Sr", 0.3212, 0.007, 0.7788], ["O", 0.0628, 0.3278, 0.9121], ["Al", 0.4603, 0.396, 0.8086], ["O", 0.171, 0.3265, 0.9617], ["O", 0.32, 0.7073, 0.6383], ["O", 0.6549, 0.3278, 0.6407], ["O", 0.1336, 0.808, 0.9621], ["Al", 0.8922, 0.1351, 0.7098], ["O", 0.5903, 0.0709, 0.7771], ["Al", 0.5143, 0.3539, 0.6524], ["O", 0.065, 0.5126, 0.9624], ["O", 0.3402, 0.3389, 0.9117], ["Al", 0.9385, 0.1855, 0.8892], ["O", 0.8056, 0.295, 0.8085], ["Al", 0.3298, 0.3334, 0.9492], ["Al", 0.9921, 0.3124, 0.6557], ["O", 0.2519, 0.4942, 0.8692], ["O", 0.6585, 0.8756, 0.7381], ["O", 0.5503, 0.573, 0.8161], ["Al", 0.9872, 0.8197, 0.9466], ["Sr", 0.3798, 0.8068, 0.8763], ["O", 0.1925, 0.6842, 0.6928], ["Al", 0.6634, 0.2443, 0.7873], ["O", 0.3474, 0.7265, 0.9614], ["O", 0.6903, 0.3389, 0.754], ["O", 0.5302, 0.2893, 0.7956], ["O", 0.0622, 0.3103, 0.8242], ["Al", 0.4833, 0.8336, 0.6508], ["O", 0.5496, 0.0119, 0.6405], ["Al", 0.1796, 0.6851, 0.9463], ["Al", 0.1451, 0.217, 0.8357], ["Al", 0.5105, 0.863, 0.9447], ["O", 0.8535, 0.6559, 0.9607], ["O", 0.8504, 0.0353, 0.9096], ["O", 0.8405, 0.3194, 0.6756], ["Al", 0.6295, 0.8568, 0.7009], ["O", 0.6719, 0.5212, 0.6745], ["Sr", 0.7003, 0.7524, 0.8884], ["Al", 0.5267, 0.4064, 0.8983], ["O", 0.1401, 0.3038, 0.7447], ["Al", 0.0983, 0.7271, 0.8269], ["O", 0.6737, 0.8968, 0.9622], ["O", 0.9531, 0.5928, 0.759], ["Al", 0.1473, 0.4778, 0.8379], ["O", 0.0252, 0.5381, 0.8363], ["O", 0.0418, 0.2764, 0.6909], ["O", 0.3463, 0.2068, 0.6383], ["Al", 0.4303, 0.1127, 0.9314], ["O", 0.3028, 0.572, 0.8197], ["O", 0.3544, 0.4469, 0.7145], ["Al", 0.7914, 0.5485, 0.7411], ["O", 0.7347, 0.4043, 0.8608], ["O", 0.851, 0.2323, 0.7338], ["O", 0.0503, 0.9886, 0.6386], ["Al", 0.4325, 0.1556, 0.7046], ["Al", 0.6972, 0.144, 0.6641], ["O", 0.0934, 0.1994, 0.8722], ["O", 0.5139, 0.5038, 0.637], ["Al", 0.5359, 0.4993, 0.7027], ["Al", 0.619, 0.7568, 0.8197], ["O", 0.8467, 0.9335, 0.7832], ["Al", 0.5166, 0.3391, 0.7572], ["O", 0.2376, 0.7709, 0.8019], ["O", 0.746, 0.0311, 0.6868], ["O", 0.3457, 0.1805, 0.9578], ["Al", 0.7609, 0.4897, 0.9404], ["O", 0.9362, 0.0212, 0.7262], ["O", 0.8394, 0.1758, 0.6376], ["O", 0.3943, 0.8644, 0.7433], ["O", 0.1492, 0.8117, 0.6386], ["O", 0.4951, 0.0162, 0.9558], ["Al", 0.4191, 0.5469, 0.8473], ["Al", 0.024, 0.3476, 0.947], ["Al", 0.1248, 0.9624, 0.7107], ["Sr", 0.0703, 0.507, 0.7294], ["O", 0.3127, 0.9884, 0.9078], ["O", 0.5211, 0.738, 0.8507], ["O", 0.6742, 0.535, 0.9154], ["O", 0.5216, 0.7967, 0.7915], ["Al", 0.9902, 0.799, 0.6548], ["Al", 0.3071, 0.4473, 0.7525], ["O", 0.9989, 0.8313, 0.9103], ["Al", 0.7408, 0.3285, 0.8931], ["O", 0.8233, 0.4712, 0.7108]]}, "structure_after_r2scan": {"lattice_angstrom": [[9.567, 5.524, 0.0], [-9.567, 5.524, 0.0], [0.0, 0.0, 46.754]], "sites_fractional": [["Ga", 0.0042, 0.4944, 0.6006], ["Ga", 0.1655, 0.8304, 0.5998], ["Ga", 0.0021, 0.9946, 0.6005], ["Ga", 0.1614, 0.3253, 0.6011], ["Ga", 0.3273, 0.6657, 0.5998], ["Ga", 0.3341, 0.1674, 0.599], ["Ga", 0.4959, 0.4984, 0.5977], ["Ga", 0.6621, 0.8271, 0.6002], ["Ga", 0.5061, 0.0044, 0.6006], ["Ga", 0.6681, 0.3327, 0.6004], ["Ga", 0.8301, 0.6688, 0.5991], ["Ga", 0.8321, 0.161, 0.5988], ["N", 0.1628, 0.6634, 0.5854], ["N", 0.3359, 0.9996, 0.5877], ["N", 0.1662, 0.1636, 0.5857], ["N", 0.3264, 0.4967, 0.5874], ["N", 0.4982, 0.8335, 0.5864], ["N", 0.5018, 0.3329, 0.5856], ["N", 0.6624, 0.6639, 0.5849], ["N", 0.8322, 0.9924, 0.5874], ["N", 0.6682, 0.168, 0.5859], ["N", 0.8364, 0.5006, 0.5884], ["N", 0.9998, 0.8301, 0.5853], ["N", 0.9985, 0.3277, 0.5856], ["Ga", 0.1659, 0.6662, 0.5444], ["Ga", 0.3339, 0.9998, 0.5451], ["Ga", 0.1663, 0.1664, 0.5445], ["Ga", 0.3315, 0.4993, 0.5449], ["Ga", 0.4998, 0.8336, 0.5448], ["Ga", 0.5005, 0.3331, 0.5443], ["Ga", 0.6665, 0.6669, 0.5439], ["Ga", 0.8335, 0.9986, 0.545], ["Ga", 0.6666, 0.1669, 0.5444], ["Ga", 0.8343, 0.5003, 0.5454], ["Ga", 0.0003, 0.8333, 0.5443], ["Ga", 0.0003, 0.333, 0.5444], ["N", 0.0, 0.5, 0.5309], ["N", 0.1667, 0.8333, 0.5309], ["N", 0.0, 0.0, 0.5309], ["N", 0.1667, 0.3333, 0.5309], ["N", 0.3333, 0.6667, 0.5309], ["N", 0.3333, 0.1667, 0.5309], ["N", 0.5, 0.5, 0.5309], ["N", 0.6667, 0.8333, 0.5309], ["N", 0.5, 0.0, 0.5309], ["N", 0.6667, 0.3333, 0.5309], ["N", 0.8333, 0.6667, 0.5309], ["N", 0.8333, 0.1667, 0.5309], ["Ga", 0.0, 0.5, 0.489], ["Ga", 0.1667, 0.8333, 0.489], ["Ga", 0.0, 0.0, 0.489], ["Ga", 0.1667, 0.3333, 0.489], ["Ga", 0.3333, 0.6667, 0.489], ["Ga", 0.3333, 0.1667, 0.489], ["Ga", 0.5, 0.5, 0.489], ["Ga", 0.6667, 0.8333, 0.489], ["Ga", 0.5, 0.0, 0.489], ["Ga", 0.6667, 0.3333, 0.489], ["Ga", 0.8333, 0.6667, 0.489], ["Ga", 0.8333, 0.1667, 0.489], ["N", 0.1667, 0.6667, 0.4753], ["N", 0.3333, 1.0, 0.4753], ["N", 0.1667, 0.1667, 0.4753], ["N", 0.3333, 0.5, 0.4753], ["N", 0.5, 0.8333, 0.4753], ["N", 0.5, 0.3333, 0.4753], ["N", 0.6667, 0.6667, 0.4753], ["N", 0.8333, 1.0, 0.4753], ["N", 0.6667, 0.1667, 0.4753], ["N", 0.8333, 0.5, 0.4753], ["N", 0.0, 0.8333, 0.4753], ["N", 1.0, 0.3333, 0.4753], ["Ga", 0.1667, 0.6667, 0.4335], ["Ga", 0.3333, 1.0, 0.4335], ["Ga", 0.1667, 0.1667, 0.4335], ["Ga", 0.3333, 0.5, 0.4335], ["Ga", 0.5, 0.8333, 0.4335], ["Ga", 0.5, 0.3333, 0.4335], ["Ga", 0.6667, 0.6667, 0.4335], ["Ga", 0.8333, 1.0, 0.4335], ["Ga", 0.6667, 0.1667, 0.4335], ["Ga", 0.8333, 0.5, 0.4335], ["Ga", 0.0, 0.8333, 0.4335], ["Ga", 1.0, 0.3333, 0.4335], ["N", 0.0, 0.5, 0.4198], ["N", 0.1667, 0.8333, 0.4198], ["N", 0.0, 0.0, 0.4198], ["N", 0.1667, 0.3333, 0.4198], ["N", 0.3333, 0.6667, 0.4198], ["N", 0.3333, 0.1667, 0.4198], ["N", 0.5, 0.5, 0.4198], ["N", 0.6667, 0.8333, 0.4198], ["N", 0.5, 0.0, 0.4198], ["N", 0.6667, 0.3333, 0.4198], ["N", 0.8333, 0.6667, 0.4198], ["N", 0.8333, 0.1667, 0.4198], ["Ga", 0.0, 0.5, 0.3779], ["Ga", 0.1667, 0.8333, 0.3779], ["Ga", 0.0, 0.0, 0.3779], ["Ga", 0.1667, 0.3333, 0.3779], ["Ga", 0.3333, 0.6667, 0.3779], ["Ga", 0.3333, 0.1667, 0.3779], ["Ga", 0.5, 0.5, 0.3779], ["Ga", 0.6667, 0.8333, 0.3779], ["Ga", 0.5, 0.0, 0.3779], ["Ga", 0.6667, 0.3333, 0.3779], ["Ga", 0.8333, 0.6667, 0.3779], ["Ga", 0.8333, 0.1667, 0.3779], ["N", 0.1667, 0.6667, 0.3642], ["N", 0.3333, 1.0, 0.3642], ["N", 0.1667, 0.1667, 0.3642], ["N", 0.3333, 0.5, 0.3642], ["N", 0.5, 0.8333, 0.3642], ["N", 0.5, 0.3333, 0.3642], ["N", 0.6667, 0.6667, 0.3642], ["N", 0.8333, 1.0, 0.3642], ["N", 0.6667, 0.1667, 0.3642], ["N", 0.8333, 0.5, 0.3642], ["N", 0.0, 0.8333, 0.3642], ["N", 1.0, 0.3333, 0.3642], ["H", 0.3333, 1.0, 0.3424], ["H", 0.1667, 0.1667, 0.3424], ["H", 0.3333, 0.5, 0.3424], ["H", 0.5, 0.8333, 0.3424], ["H", 0.6667, 0.6667, 0.3424], ["H", 0.6667, 0.1667, 0.3424], ["H", 0.8333, 0.5, 0.3424], ["H", 0.0, 0.8333, 0.3424], ["H", 1.0, 0.3333, 0.3424], ["Ga", 0.0062, 0.5044, 0.0015], ["Ga", 0.1651, 0.8346, 0.0013], ["Ga", 0.9978, 0.999, 0.0006], ["Ga", 0.1701, 0.3367, 0.0015], ["Ga", 0.3366, 0.6728, 0.0002], ["Ga", 0.3388, 0.1695, 0.9987], ["Ga", 0.4988, 0.4996, 0.9996], ["Ga", 0.6679, 0.8396, 0.0004], ["Ga", 0.5011, 0.0075, 0.997], ["Ga", 0.666, 0.3372, 0.0007], ["Ga", 0.8327, 0.6631, 0.0001], ["Ga", 0.8362, 0.171, 0.0009], ["N", 0.1701, 0.6714, 0.0146], ["N", 0.3346, 0.0021, 0.0125], ["N", 0.1682, 0.1655, 0.0128], ["N", 0.3333, 0.5062, 0.0144], ["N", 0.502, 0.841, 0.0133], ["N", 0.4977, 0.3337, 0.0151], ["N", 0.6676, 0.67, 0.0124], ["N", 0.8353, 0.004, 0.0144], ["N", 0.6674, 0.1678, 0.0128], ["N", 0.8385, 0.5017, 0.0144], ["N", 0.998, 0.8335, 0.0142], ["N", 0.0023, 0.3359, 0.0145], ["Ga", 0.1674, 0.6672, 0.0559], ["Ga", 0.3343, 0.001, 0.0549], ["Ga", 0.1675, 0.1663, 0.0551], ["Ga", 0.3337, 0.5013, 0.0556], ["Ga", 0.5001, 0.8349, 0.0551], ["Ga", 0.4992, 0.3333, 0.0557], ["Ga", 0.6665, 0.6668, 0.0549], ["Ga", 0.8337, 0.0005, 0.0558], ["Ga", 0.6662, 0.1663, 0.0549], ["Ga", 0.834, 0.5002, 0.0557], ["Ga", 0.9994, 0.8331, 0.0557], ["Ga", 0.0003, 0.3337, 0.0559], ["N", 0.0, 0.5, 0.0692], ["N", 0.1667, 0.8333, 0.0692], ["N", 0.0, 0.0, 0.0692], ["N", 0.1667, 0.3333, 0.0692], ["N", 0.3333, 0.6667, 0.0692], ["N", 0.3333, 0.1667, 0.0692], ["N", 0.5, 0.5, 0.0692], ["N", 0.6667, 0.8333, 0.0692], ["N", 0.5, 0.0, 0.0692], ["N", 0.6667, 0.3333, 0.0692], ["N", 0.8333, 0.6667, 0.0692], ["N", 0.8333, 0.1667, 0.0692], ["Ga", 0.0, 0.5, 0.1111], ["Ga", 0.1667, 0.8333, 0.1111], ["Ga", 0.0, 0.0, 0.1111], ["Ga", 0.1667, 0.3333, 0.1111], ["Ga", 0.3333, 0.6667, 0.1111], ["Ga", 0.3333, 0.1667, 0.1111], ["Ga", 0.5, 0.5, 0.1111], ["Ga", 0.6667, 0.8333, 0.1111], ["Ga", 0.5, 0.0, 0.1111], ["Ga", 0.6667, 0.3333, 0.1111], ["Ga", 0.8333, 0.6667, 0.1111], ["Ga", 0.8333, 0.1667, 0.1111], ["N", 0.1667, 0.6667, 0.1248], ["N", 0.3333, 1.0, 0.1248], ["N", 0.1667, 0.1667, 0.1248], ["N", 0.3333, 0.5, 0.1248], ["N", 0.5, 0.8333, 0.1248], ["N", 0.5, 0.3333, 0.1248], ["N", 0.6667, 0.6667, 0.1248], ["N", 0.8333, 1.0, 0.1248], ["N", 0.6667, 0.1667, 0.1248], ["N", 0.8333, 0.5, 0.1248], ["N", 0.0, 0.8333, 0.1248], ["N", 1.0, 0.3333, 0.1248], ["Ga", 0.1667, 0.6667, 0.1666], ["Ga", 0.3333, 1.0, 0.1666], ["Ga", 0.1667, 0.1667, 0.1666], ["Ga", 0.3333, 0.5, 0.1666], ["Ga", 0.5, 0.8333, 0.1666], ["Ga", 0.5, 0.3333, 0.1666], ["Ga", 0.6667, 0.6667, 0.1666], ["Ga", 0.8333, 1.0, 0.1666], ["Ga", 0.6667, 0.1667, 0.1666], ["Ga", 0.8333, 0.5, 0.1666], ["Ga", 0.0, 0.8333, 0.1666], ["Ga", 1.0, 0.3333, 0.1666], ["N", 0.0, 0.5, 0.1803], ["N", 0.1667, 0.8333, 0.1803], ["N", 0.0, 0.0, 0.1803], ["N", 0.1667, 0.3333, 0.1803], ["N", 0.3333, 0.6667, 0.1803], ["N", 0.3333, 0.1667, 0.1803], ["N", 0.5, 0.5, 0.1803], ["N", 0.6667, 0.8333, 0.1803], ["N", 0.5, 0.0, 0.1803], ["N", 0.6667, 0.3333, 0.1803], ["N", 0.8333, 0.6667, 0.1803], ["N", 0.8333, 0.1667, 0.1803], ["Ga", 0.0, 0.5, 0.2222], ["Ga", 0.1667, 0.8333, 0.2222], ["Ga", 0.0, 0.0, 0.2222], ["Ga", 0.1667, 0.3333, 0.2222], ["Ga", 0.3333, 0.6667, 0.2222], ["Ga", 0.3333, 0.1667, 0.2222], ["Ga", 0.5, 0.5, 0.2222], ["Ga", 0.6667, 0.8333, 0.2222], ["Ga", 0.5, 0.0, 0.2222], ["Ga", 0.6667, 0.3333, 0.2222], ["Ga", 0.8333, 0.6667, 0.2222], ["Ga", 0.8333, 0.1667, 0.2222], ["N", 0.1667, 0.6667, 0.2359], ["N", 0.3333, 1.0, 0.2359], ["N", 0.1667, 0.1667, 0.2359], ["N", 0.3333, 0.5, 0.2359], ["N", 0.5, 0.8333, 0.2359], ["N", 0.5, 0.3333, 0.2359], ["N", 0.6667, 0.6667, 0.2359], ["N", 0.8333, 1.0, 0.2359], ["N", 0.6667, 0.1667, 0.2359], ["N", 0.8333, 0.5, 0.2359], ["N", 0.0, 0.8333, 0.2359], ["N", 1.0, 0.3333, 0.2359], ["H", 0.3333, 1.0, 0.2577], ["H", 0.1667, 0.1667, 0.2577], ["H", 0.3333, 0.5, 0.2577], ["H", 0.5, 0.8333, 0.2577], ["H", 0.6667, 0.6667, 0.2577], ["H", 0.6667, 0.1667, 0.2577], ["H", 0.8333, 0.5, 0.2577], ["H", 0.0, 0.8333, 0.2577], ["H", 1.0, 0.3333, 0.2577], ["O", 0.9468, 0.6054, 0.6591], ["Al", 0.9242, 0.8961, 0.8128], ["Al", 0.3258, 0.8316, 0.7081], ["O", 0.1152, 0.9015, 0.747], ["O", 0.7791, 0.8242, 0.8349], ["O", 0.3922, 0.3832, 0.7727], ["O", 0.6015, 0.685, 0.6909], ["O", 0.6534, 0.3548, 0.9638], ["O", 0.1266, 0.271, 0.6399], ["O", 0.5282, 0.8263, 0.9104], ["O", 0.4698, 0.8404, 0.6882], ["O", 0.5481, 0.2492, 0.9067], ["O", 0.27, 0.574, 0.7608], ["Sr", 0.9369, 0.1815, 0.7818], ["O", 0.5019, 0.4981, 0.8725], ["O", 0.1775, 0.1316, 0.6924], ["Al", 0.8159, 0.8741, 0.748], ["O", 0.1707, 0.7004, 0.9104], ["O", 0.8423, 0.4066, 0.9224], ["Al", 0.5442, 0.9032, 0.7623], ["Al", 0.8363, 0.0125, 0.9459], ["O", 0.99, 0.837, 0.6899], ["O", 0.8279, 0.7213, 0.7486], ["Al", 0.1458, 0.8386, 0.8958], ["O", 0.4576, 0.4793, 0.9626], ["Al", 0.8457, 0.3693, 0.8421], ["Al", 0.1339, 0.6515, 0.6563], ["O", 0.5943, 0.1636, 0.6969], ["O", 0.8809, 0.1811, 0.9614], ["O", 0.4528, 0.3064, 0.6881], ["O", 0.6078, 0.7858, 0.6391], ["Al", 0.1834, 0.2779, 0.7097], ["O", 0.2925, 0.9718, 0.6996], ["Al", 0.171, 0.1443, 0.6538], ["O", 0.0739, 0.0571, 0.8167], ["O", 0.9937, 0.7796, 0.8039], ["Al", 0.9892, 0.7549, 0.7657], ["Al", 0.7328, 0.2795, 0.7207], ["O", 0.3182, 0.3251, 0.8333], ["O", 0.817, 0.7265, 0.6362], ["Al", 0.6524, 0.6568, 0.6552], ["O", 0.4022, 0.1753, 0.7397], ["O", 0.1519, 0.8124, 0.8584], ["O", 0.8371, 0.251, 0.8725], ["Al", 0.2059, 0.3469, 0.8921], ["O", 0.9504, 0.9517, 0.9612], ["Al", 0.7983, 0.4606, 0.6722], ["O", 0.0643, 0.4776, 0.6381], ["Al", 0.3235, 0.6771, 0.7918], ["O", 0.6018, 0.4869, 0.7358], ["Sr", 0.316, 0.9989, 0.7788], ["O", 0.057, 0.3226, 0.9119], ["Al", 0.451, 0.386, 0.8082], ["O", 0.1658, 0.3235, 0.9617], ["O", 0.3164, 0.7049, 0.6382], ["O", 0.6517, 0.3273, 0.6404], ["O", 0.1297, 0.8054, 0.9621], ["Al", 0.8879, 0.1276, 0.71], ["O", 0.5849, 0.0633, 0.7774], ["Al", 0.5107, 0.3512, 0.6527], ["O", 0.0606, 0.5097, 0.9624], ["O", 0.3342, 0.3329, 0.9118], ["Al", 0.9326, 0.1803, 0.8892], ["O", 0.798, 0.2887, 0.8089], ["Al", 0.3234, 0.3281, 0.9491], ["Al", 0.9879, 0.3075, 0.6558], ["O", 0.2449, 0.4872, 0.8691], ["O", 0.6523, 0.8681, 0.7385], ["O", 0.5421, 0.5625, 0.8157], ["Al", 0.9834, 0.8169, 0.9462], ["Sr", 0.3682, 0.7895, 0.8756], ["O", 0.1883, 0.6779, 0.6927], ["Al", 0.6563, 0.2367, 0.7875], ["O", 0.3431, 0.7242, 0.9613], ["O", 0.6835, 0.3311, 0.7542], ["O", 0.5216, 0.2798, 0.7955], ["O", 0.054, 0.2997, 0.8247], ["Al", 0.4795, 0.8294, 0.651], ["O", 0.547, 0.0079, 0.6406], ["Al", 0.1747, 0.6818, 0.9462], ["Al", 0.1377, 0.207, 0.8361], ["Al", 0.5051, 0.8607, 0.9442], ["O", 0.8506, 0.6532, 0.9606], ["O", 0.8436, 0.0304, 0.9096], ["O", 0.8368, 0.3144, 0.6749], ["Al", 0.6235, 0.8506, 0.7013], ["O", 0.666, 0.5158, 0.6748], ["Sr", 0.6908, 0.7456, 0.8878], ["Al", 0.5213, 0.4019, 0.8986], ["O", 0.1338, 0.2961, 0.7445], ["Al", 0.0918, 0.72, 0.8268], ["O", 0.6683, 0.8935, 0.962], ["O", 0.9465, 0.5842, 0.7585], ["Al", 0.1398, 0.4684, 0.8377], ["O", 0.0193, 0.5307, 0.8363], ["O", 0.0365, 0.2692, 0.6908], ["O", 0.3426, 0.2042, 0.6383], ["Al", 0.4246, 0.1076, 0.9312], ["O", 0.2943, 0.5605, 0.8192], ["O", 0.3487, 0.4401, 0.7143], ["Al", 0.7844, 0.5405, 0.741], ["O", 0.7308, 0.4016, 0.8612], ["O", 0.8442, 0.2239, 0.7335], ["O", 0.0469, 0.9845, 0.6385], ["Al", 0.4271, 0.1486, 0.7043], ["Al", 0.6946, 0.137, 0.6645], ["O", 0.0875, 0.1922, 0.8726], ["O", 0.5103, 0.5007, 0.637], ["Al", 0.5299, 0.4932, 0.703], ["Al", 0.6106, 0.7463, 0.8195], ["O", 0.8428, 0.9268, 0.7831], ["Al", 0.5093, 0.3307, 0.757], ["O", 0.2322, 0.7631, 0.8024], ["O", 0.7413, 0.0239, 0.687], ["O", 0.3418, 0.1767, 0.9579], ["Al", 0.7573, 0.4863, 0.9402], ["O", 0.9308, 0.0136, 0.7263], ["O", 0.8366, 0.169, 0.6376], ["O", 0.3887, 0.8579, 0.7434], ["O", 0.143, 0.8054, 0.6385], ["O", 0.4903, 0.0133, 0.9558], ["Al", 0.4112, 0.5359, 0.8468], ["Al", 0.0189, 0.3446, 0.9467], ["Al", 0.1199, 0.9557, 0.7108], ["Sr", 0.0617, 0.4969, 0.7291], ["O", 0.3066, 0.9819, 0.908], ["O", 0.5127, 0.7266, 0.8505], ["O", 0.669, 0.531, 0.9156], ["O", 0.5137, 0.7872, 0.7915], ["Al", 0.9849, 0.7929, 0.655], ["Al", 0.3002, 0.4404, 0.7524], ["O", 0.9946, 0.8277, 0.9101], ["Al", 0.7358, 0.3239, 0.8931], ["O", 0.8141, 0.4608, 0.7107]]}, "definitions": "The barrier for holes is the channel's valence edge less the insulator's, and that for electrons is the insulator's conduction edge less the channel's. By our own rule, the glass's valence edge passes over one filled level for every 20 anions, which in oxides usually puts it 0.2 to 0.7 eV under the highest, and with nitrogen can put it further. Its conduction edge passes over up to as many empty levels that are spread over fewer than ten atoms.", "run_times": ["r²SCAN and HSE06 on the channel's crystal (4 atoms): 11 s on 16 vCPUs (Intel Xeon).", "melt, quench and vibrations of the glass with PET-MAD, 6 runs (120 atoms): 1,367 to 4,129 s each on 4 vCPUs (AMD EPYC, Intel Xeon).", "r²SCAN relaxation of the glass in the DFT code, 6 runs (120 atoms): 89 to 369 s each on 16 vCPUs (AMD EPYC, Intel Xeon).", "levels of the glass in the DFT code, once with HSE06 and twice with dielectric-dependent PBE0, 6 runs (120 atoms): 145 to 418 s each on 16 vCPUs (AMD EPYC, Intel Xeon).", "melt and quench of the insulator on the channel with PET-MAD, 10 runs (302 atoms): 867 to 3,947 s each on 16 vCPUs (AMD EPYC, Intel Xeon).", "r²SCAN relaxation of the stack in the DFT code, 10 runs (392 atoms): 369 to 1,184 s each on 16 vCPUs (Intel Xeon)."]}